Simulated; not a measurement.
{"formula": "InSbS3", "space_group": "C2/m", "property": "refractive index and optical absorption", "method": {"name": "r²SCAN+rVV10 by independent particles, moved to HSE06's gap, without excitons, local fields, phonons or spin–orbit coupling", "program": "dft", "known_error": "In our tests on 54 crystals with direct gaps over 1.2 eV, it missed the refractive index measured below the gap by 3% on average, while Abbe numbers were about a quarter too high, and absorption near the edge was often only half the measured."}, "notes": ["Local fields would lower the index and the absorption most for light polarised perpendicular to its layers. In our tests on four layered semiconductors, that index less the one within the layers was 0.2 to 0.6 too high, so a large birefringence may be half the real one, and a small one many times too small or of the wrong sign. If p, d or f levels of Sb form a band edge, spin–orbit coupling mixes them, which can brighten a weak or forbidden transition, though not one that parity forbids, and can shrink the spread between polarisations.", "The onsets share the error of HSE06's gap. In our tests on 150 semiconductors to which it gave 1 to 4 eV, HSE06 missed the measured gap by 0.3 eV on average, and was up to about 1 eV too narrow in ionic ones.", "The remaining notes are on the crystal's structure and ground state.", "The gap in r²SCAN+rVV10 is typically 20 to 30% too narrow, by our tests."], "caution": "Some of these results are doubtful; see the notes after them.", "values": {"refractive_index_at_long_wavelengths": 2.98, "electronic_permittivity": 8.9, "refractive_index_at_589_nm": 3.53, "refractive_index_at_589_nm_by_polarisation": {"at 39° from a": 3.12, "along b": 3.61, "at 36° from c": 3.83}, "birefringence_at_long_wavelengths": 0.324, "birefringence_at_589_nm": 0.716, "abbe_number": null, "onset_of_direct_absorption_at_1_per_μm_eV": 1.99, "onset_above_band_gap_eV": 0.29, "onset_of_direct_absorption_at_10_per_μm_eV": 2.58, "direct_absorption_at_589_nm_per_μm": 2.6, "efficiency_of_an_ideal_solar_cell_0.5_μm_thick_by_direct_absorption_percent": 19.2}, "structure": {"cell": {"a": 18.943, "b": 3.984, "c": 6.471, "beta": 93.37}, "sites": [["In", "4i", 0.1053, 0, 0.0679], ["Sb", "4i", 0.4043, 0, 0.4342], ["S", "4i", 0.0165, 0, 0.7559], ["S", "4i", 0.1734, 0, 0.4185], ["S", "4i", 0.3317, 0, 0.0951]], "relaxed_in": "r²SCAN+rVV10", "starting_structure": "a calculated one from the Alexandria database"}, "ground_state": {"method": "r²SCAN+rVV10", "program": "dft", "energy_above_hull_meV_per_atom": 99, "magnetic_order": "none"}, "notes_on_the_results": {"notes": ["Every transition is moved up by 0.39 eV, which makes the least direct gap 1.92 eV, as in HSE06. The band gap in HSE06 is 1.70 eV, and without phonons nothing is absorbed between the two.", "The transition across r²SCAN+rVV10's least direct gap, at Γ, is weak: its Kane energy 2|p|²/m is 0.92 eV, as a mean over polarisations. The first transition at that point whose mean Kane energy is 1 eV or more lies 1.25 eV higher.", "Some polarisation reaches 1 per μm at 1.93 eV, and at 2.18 eV all of them do, a spread of 0.25 eV. The first polarisation lies at 28° from a and the last at 45° from c, 76° apart.", "Up to 9 eV, the mean ε₂, smoothed, has peaks of 15 at 5.0 eV and 6.3 at 7.7 eV.", "Light of 589 nm lies above the direct gap, so the index there is the real part of a complex one, which we haven't tested and which can change fast with the wavelength. The mean index rises by 0.3398 from 656 to 486 nm, for an Abbe number of 7.5, which doesn't count, since the crystal absorbs at or near those wavelengths.", "Sunlight (AM1.5G) offers 22.5 mA/cm² above the band gap of 1.70 eV, of which a film 500 nm thick on a mirror, with no reflection at its front, absorbs 15.0 by direct transitions. With only the radiative loss of a perfect absorber with that gap, a film's efficiency would be 19.2%.", "The remaining notes are on the crystal's structure and ground state.", "The crystal lies 99 meV per atom above another structure of this formula, one from the Materials Project in space group Pnma."]}, "run_times": {"this_property": ["HSE06 single point with band energies (10 atoms, 100 k-points, bands at 9 k-points): 41 s on 16 vCPUs (AMD EPYC).", "r²SCAN+rVV10 single point with independent-particle optics, 2 runs (10 atoms, 80 k-points): 24 s (1 k-point for the optics, 18 empty bands) and 5.0 min (46 empty bands) on 4 vCPUs (AMD EPYC).", "Together these used 32 vCPU-minutes."]}}